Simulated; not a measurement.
{"formula": "BaYb(CN2)Cl2", "space_group": "Cm", "property": "Bader charges", "method": {"name": "r²SCAN, with Bader's analysis of the density", "program": "our DFT code", "known_error": "In our tests on over 100 crystals, our DFT code's and VASP's mean charges of an element differed by 0.01 e in the median, and by about 0.3 e at most, in perchlorates, where our DFT code's match a calculation with all the electrons."}, "notes": ["A Bader charge is not an oxidation state: in a salt it's usually smaller, and in an alloy it also counts how the atoms share the space.", "Our own script averages the atoms' charges, and gives any maximum of the density on a bond between two like atoms of a non-metal or metalloid to those atoms.", "The values leave out spin–orbit coupling.", "The remaining notes are on the crystal's structure and ground state.", "r²SCAN binds trivalent Yb too weakly, by about 0.6 eV for each Yb atom beyond its usual error, and divalent YbCl₂ by 0.4, in our tests against measurement.", "r²SCAN puts ytterbium's filled 4f states too high, so the real gap may be much wider than r²SCAN's.", "With spin–orbit coupling a gap in r²SCAN is usually too narrow, so it needn't be nearer the real one than the gap without."], "structure": {"cell": {"a": 9.657, "b": 4.237, "c": 7.375, "beta": 97.91}, "sites": [["Ba", "2a", 0, 0, 0], ["Yb", "2a", 0.3644, 0, 0.5432], ["C", "2a", 0.677, 0, 0.7411], ["N", "2a", 0.5612, 0, 0.7926], ["N", "2a", 0.7928, 0, 0.6886], ["Cl", "2a", 0.0511, 0, 0.4354], ["Cl", "2a", 0.3118, 0, 0.1528]], "relaxed_in": "r²SCAN", "starting_structure": "a calculated one from the Open Quantum Materials Database"}, "values": {"mean_charges_e": {"Ba": 1.59, "Yb": 1.65, "C": 1.7, "N": -1.65, "Cl": -0.82}, "mean_basin_volumes_Å3": {"Ba": 25.7, "Yb": 16.9, "C": 6.8, "N": 17.9, "Cl": 31.5}}, "ground_state": {"method": "r²SCAN", "program": "our DFT code", "energy_above_hull_meV_per_atom": 84, "magnetic_order": "none"}, "run_times": {"this_property": ["Our DFT code, r²SCAN single point with Bader charges (7 atoms, 240 k-points): 36 s on 4 vCPUs (Intel Xeon)."]}}